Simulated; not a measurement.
{"formula": "C16H9N3O2S2", "space_group": "P2_1", "property": "refractive index and optical absorption", "method": {"name": "r²SCAN+rVV10 by independent particles, moved to HSE06's gap, without excitons, local fields, phonons or spin–orbit coupling", "program": "dft", "known_error": "In our tests on three crystals of molecules or rare-gas atoms the refractive index was 6 to 9% too high, partly because their relaxed cells are denser than the measured ones."}, "notes": ["Local fields, which are strong in a molecule or a molecular ion, would lower the index most along its bonds, and can halve the birefringence, though they hardly changed a carbonate's.", "The onsets rest on HSE06's gap, which is too narrow in such crystals, and leave out excitons, which lower a real edge and so take back much of that error, or reverse it. In our two tests, that gap lay 0.3 and 0.4 eV above the measured edge of absorption.", "Coordinates of k are in the reciprocal axes of the conventional cell."], "caution": "The crystal's structure or ground state is in some doubt; see the notes after the results.", "values": {"refractive_index_at_long_wavelengths": 2.05, "electronic_permittivity": 4.2, "refractive_index_at_589_nm": 2.4, "refractive_index_at_589_nm_by_polarisation": {"along b": 1.7, "nearly perpendicular to the bc plane": 2.21, "at 9° from c": 3.09}, "birefringence_at_long_wavelengths": 0.731, "birefringence_at_589_nm": 1.386, "abbe_number": null, "onset_of_direct_absorption_at_1_per_μm_eV": 2.22, "onset_above_band_gap_eV": 0.05, "onset_of_direct_absorption_at_10_per_μm_eV": 2.29, "direct_absorption_at_589_nm_per_μm": 0, "efficiency_of_an_ideal_solar_cell_0.5_μm_thick_by_direct_absorption_percent": 17.5}, "structure": {"cell": {"a": 9.543, "b": 7.087, "c": 11.15, "beta": 109.93}, "sites": [["C", "2a", 0.0154, 0, 0.335], ["C", "2a", 0.0226, 0.0559, 0.4558], ["C", "2a", 0.0727, 0.531, 0.154], ["C", "2a", 0.0876, 0.5645, 0.4813], ["C", "2a", 0.1254, 0.544, 0.289], ["C", "2a", 0.1546, 0.0057, 0.3173], ["C", "2a", 0.1679, 0.5023, 0.0867], ["C", "2a", 0.2476, 0.581, 0.5455], ["C", "2a", 0.2673, 0.0659, 0.4245], ["C", "2a", 0.2654, 0.7281, 0.7604], ["C", "2a", 0.2823, 0.5333, 0.353], ["C", "2a", 0.315, 0.6172, 0.6814], ["C", "2a", 0.3215, 0.4903, 0.1519], ["C", "2a", 0.3644, 0.7298, 0.8873], ["C", "2a", 0.3782, 0.5044, 0.2829], ["C", "2a", 0.4892, 0.6219, 0.904], ["H", "2a", 0.0855, 0.4498, 0.7364], ["H", "2a", 0.1232, 0.4934, -0.0164], ["H", "2a", 0.1717, 0.9673, 0.2294], ["H", "2a", 0.1628, 0.8082, 0.7269], ["H", "2a", 0.3443, 0.8065, 0.9637], ["H", "2a", 0.3843, 0.0839, 0.4374], ["H", "2a", 0.3954, 0.4706, 0.098], ["H", "2a", 0.4153, 0.1041, 0.0103], ["H", "2a", 0.497, 0.4943, 0.3338], ["O", "2a", 0.1367, 0.9502, 1.0142], ["O", "2a", 0.1601, 0.1589, 0.88], ["N", "2a", 0.0323, 0.5509, 0.3558], ["N", "2a", 0.0854, 0.0483, 0.9177], ["N", "2a", 0.3392, 0.5565, 0.4811], ["S", "2a", 0.2048, 0.1104, 0.5476], ["S", "2a", 0.4868, 0.5193, 0.7651]], "relaxed_in": "r²SCAN+rVV10", "starting_structure": "a measured one from the Crystallography Open Database"}, "ground_state": {"method": "r²SCAN+rVV10", "program": "dft", "energy_above_hull_meV_per_atom": 367, "magnetic_order": "none"}, "notes_on_the_results": {"notes": ["Every transition is moved up by 0.62 eV, which makes the least direct gap 2.21 eV, as in HSE06. The band gap in HSE06 is 2.16 eV, and without phonons nothing is absorbed between the two.", "The transition across r²SCAN+rVV10's least direct gap, at the zone-boundary point k = (0.5, 0, 0), is weak: its Kane energy 2|p|²/m is 0.01 eV, as a mean over polarisations. The first transition at that point whose mean Kane energy is 1 eV or more lies 1.98 eV higher. But absorption is strong just above that gap, so the transition across the least direct gap doesn't describe the edge.", "Some polarisation reaches 1 per μm at 2.21 eV, and at 3.00 eV all of them do, a spread of 0.79 eV. The first polarisation lies at 3° from c and the last along b, 90° apart. In between, the strongest absorption falls back to 1.7 per μm, at 2.88 eV.", "Up to 9 eV, the mean ε₂, smoothed by 0.1 eV, has 6 peaks, of which the lowest in energy and the most prominent are 3.6 at 2.5 eV, 4.2 at 3.7 eV, 4.1 at 4.2 eV and 2.8 at 5.9 eV.", "The mean index doesn't rise from 656 nm to 486, where it is 2.26 and 1.99, so it has no Abbe number.", "Sunlight (AM1.5G) offers 11.3 mA/cm² above the band gap of 2.16 eV, of which a film 500 nm thick on a mirror, with no reflection at its front, absorbs 10.2. With only the radiative loss of a perfect absorber with that gap, a film's efficiency would be 17.5%.", "The remaining notes are on the crystal's structure and ground state.", "Its volume ends 7% smaller than in the measured structure from which it began. The calculation leaves out thermal and zero-point expansion.", "In our tests on crystals of molecules, so narrow a gap in r²SCAN+rVV10 was typically 25 to 40% narrower than HSE06's, which may itself be too narrow."]}, "run_times": {"this_property": ["HSE06 single point with band energies (64 atoms, 18 k-points, bands at 6 k-points): 42 s on 32 vCPUs (Intel Xeon).", "r²SCAN+rVV10 single point with independent-particle optics (64 atoms, 24 k-points, 276 bands, k·p interpolation between the k-points): 38 s on 16 vCPUs (AMD EPYC).", "r²SCAN+rVV10 single point with independent-particle optics (64 atoms, 24 k-points, 1 k-point for the optics, 85 empty bands): 46 s on 16 vCPUs (Intel Xeon).", "Together these used 45 vCPU-minutes."]}}